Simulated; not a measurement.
{"formula": "V3Fe4", "space_group": "R-3", "property": "relaxed structure and formation energy", "method": {"name": "r²SCAN", "program": "dft", "known_error": "On magnetic metals in our tests, it missed measured formation enthalpies by 0.08 eV per atom and volumes by 2% on average. Its competing phases and elements may have used any of our builds. Put on one zero, their energies agreed within 0.13 meV per atom in nine of ten, but about one magnetic run in fifty ended in another state."}, "notes": ["A learned potential took the relaxation's first steps, and DFT finished it. No distortion of lower symmetry was looked for, except any that an order of spins or orbitals brings, so the crystal may be unstable against one.", "The hull is built from a list of measured and predicted phases of these elements, in the same method. Most of those were relaxed by a learned potential and then loosely by DFT, which in a few left the potential's cell as it was.", "In our tests the cohesive energies of 22 transition metals missed by 0.4 eV per atom on average, and a compound carries its elements' errors in proportion.", "The states at the Fermi level are averaged over about 0.1 eV.", "A label such as Fe1 counts that element's sites, in the structure's order.", "The formation energy is relative to bcc V and ferromagnetic bcc Fe.", "Our list of phases has no other structure of this formula, so none was compared.", "r²SCAN puts the magnetic metals Cr, Fe and Co too low in energy beside many of their compounds, so one that has been made can seem unstable, most of all where that element is among its competing phases. In our tests, the formation energies of CoSb, Co₂P, Zr₂Co, HfCo₂, FeGe, FeSi and Cr₃Si lay about 0.1 to 0.2 eV per atom above measured ones, but those of Pt's alloys with Cr or Fe (CrPt₃, FePt, FePt₃ and Fe₃Pt) lay about as far below.", "r²SCAN can give a metal moments that are too large, or that the real one lacks, and can choose the wrong order."], "structure": {"cell": {"a": 10.939, "c": 5.066}, "sites": [["V", "18f", 0.0463, 0.2356, 0.1707], ["Fe", "3a", 0, 0, 0], ["Fe", "3b", 0, 0, 0.5], ["Fe", "18f", 0.0478, 0.2389, 0.6677]], "relaxed_in": "r²SCAN", "before_relaxation": {"source": "a calculated one from the Alexandria database", "space_group": "R-3", "cell": {"a": 10.741, "c": 4.98}, "sites": [["V", "18f", 0.0467, 0.2346, 0.1731], ["Fe", "3a", 0, 0, 0], ["Fe", "3b", 0, 0, 0.5], ["Fe", "18f", 0.0488, 0.2418, 0.6681]]}}, "values": {"formation_energy_eV_per_atom": -0.072, "energy_above_hull_meV_per_atom": 45, "cohesive_energy_eV_per_atom": 4.74, "band_gap_eV": 0.0, "states_at_fermi_level_per_eV_per_atom": 0.64, "unenhanced_sommerfeld_coefficient_mJ_per_K2_per_mol_of_atoms": 1.51, "density_g_per_cm3": 7.14, "volume_Å3_per_atom": 12.5, "magnetic_order": "ferrimagnetic", "kind_of_order_is_decided_in_this_method": true, "net_moment_μB_per_formula_unit": 4.63, "dimensions_of_bonding": 3, "is_polar": false, "nearest_neighbours_Å": {"V–Fe": 2.51, "Fe–Fe": 2.53}, "neighbours": {"V": "9 Fe (8 at 2.51 to 2.55 and 1 at 2.89 Å) and 5 V (3 at 2.93 and 2 at 2.94 Å)", "Fe1": "6 V at 2.52 Å and 8 Fe (2 at 2.53 and 6 at 2.93 Å)", "Fe2": "8 Fe (2 at 2.53 and 6 at 2.54 Å) and 6 V at 2.89 Å", "Fe3": "7 V at 2.51 to 2.55 Å and 7 Fe (1 at 2.54 and 6 at 2.91 to 2.94 Å)"}, "lowest_mixture_of_other_formulas": [{"formula": "VFe2", "space_group": "I4/mmm", "share_of_atoms": 0.771, "formation_energy_eV_per_atom": -0.127, "structure_is_by_analogy": true}, {"formula": "V3Fe", "space_group": "P4/mmm", "share_of_atoms": 0.229, "formation_energy_eV_per_atom": -0.085, "structure_is_by_analogy": true}], "energy_above_that_mixture_meV_per_atom": 45}, "notes_on_the_results": {"notes": ["The relaxed crystal is itself among the listed phases, one from Alexandria."]}, "run_times": {"relaxation_and_ground_state": ["The learned potential PET-OMat, first guess at the structure, which DFT may not use (14 atoms): 10 s on 4 vCPUs (AMD EPYC).", "r²SCAN single point (14 atoms, 80 k-points, spin-polarised): 55 s on 4 vCPUs (AMD EPYC).", "r²SCAN single point, 7 runs (14 atoms, 200 k-points, spin-polarised, light settings): 1.7 to 2.7 min each on 16 vCPUs (AMD EPYC), summing to 15 min.", "r²SCAN relaxation, 2 runs (14 atoms, 256 k-points, spin-polarised): 23 s (8 steps) and 82 s (9 steps) on 16 vCPUs (AMD EPYC).", "r²SCAN single point (14 atoms, 200 k-points, light settings): 15 s on 4 vCPUs (AMD EPYC).", "r²SCAN single point, 74 runs (spin-polarised): from 7 s to 2.7 min (both of those: 14 atoms, 200 k-points, light settings) on 16 vCPUs, summing to 50 min.", "r²SCAN single point with band energies (14 atoms, 640 k-points, bands at 255 k-points, spin-polarised): 57 s on 16 vCPUs (AMD EPYC).", "Together these used 18 vCPU-hours."]}}